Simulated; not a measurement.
{"formula": "NaTlBaCl6", "space_group": "P312", "property": "band gap", "method": {"name": "HSE06, without phonons or spin–orbit coupling, but for the values that name the coupling", "program": "dft", "known_error": "In our tests on 150 semiconductors to which it gave 1 to 4 eV, HSE06 missed the measured gap by 0.3 eV on average, and was up to about 1 eV too narrow in ionic ones."}, "notes": ["HSE06's band edges were sought on its k-mesh, at points where the ground state's bands lie at or near their edges, and where its own levels pointed to a narrower gap. So a place that symmetry doesn't fix is usually taken from those bands, and is only rough.", "The change that spin–orbit coupling makes to the gap is from HSE06 made self-consistent with it.", "Coordinates of k are in the reciprocal axes of the conventional cell."], "structure": {"cell": {"a": 6.91, "c": 6.517}, "sites": [["Na", "1a", 0, 0, 0], ["Tl", "1c", "1/3", "2/3", 0], ["Ba", "1f", "2/3", "1/3", 0.5], ["Cl", "6l", 0.0389, 0.3482, 0.2315]], "relaxed_in": "r²SCAN+rVV10", "starting_structure": "a calculated one from the Alexandria database"}, "values": {"band_gap_eV": 3.73, "gap_type": "indirect", "valence_top_at": "near k = (0.2, 0.2, 0)", "conduction_bottom_at": "Γ", "least_direct_gap_eV": 3.8, "least_direct_gap_at": "Γ", "band_gap_with_spin_orbit_eV": 3.72, "least_direct_gap_with_spin_orbit_eV": 3.78}, "ground_state": {"method": "r²SCAN+rVV10", "program": "dft", "energy_above_hull_meV_per_atom": 43, "band_gap_eV": 2.88, "band_gap_with_spin_orbit_eV": 2.89, "magnetic_order": "none"}, "run_times": {"this_property": ["HSE06 single point with band energies, 2 runs (9 atoms): 21 s (4×4×4 k-mesh, bands at 4 k-points) and 24 s (3×3×3 k-mesh, bands at 1 k-point) on 16 vCPUs.", "HSE06+SOC single point with band energies (9 atoms, 3×3×3 k-mesh, bands at 1 k-point): 2.1 min on 16 vCPUs (Intel Xeon).", "Together these used 45 vCPU-minutes."]}}